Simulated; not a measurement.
{"formula": "Rb2HfSi2O7", "space_group": "P2_1/m", "property": "electric field gradients and quadrupole couplings", "method": {"name": "r²SCAN", "program": "dft", "known_error": "In our tests on 74 crystals, 83 quadrupole couplings of various elements lay typically 10% from the measured ones, and within 25% four times in five, though small ones can be far off."}, "notes": ["The gradients are for atoms at rest. Vzz is the tensor's principal value of largest size. A coupling is the size of eQVzz/h, for the isotope's tabulated quadrupole moment Q (Stone, IAEA, INDC(NDS)-0833, 2021). A site's number counts its element's sites in the structure's order.", "Spin–orbit coupling is left out, which can move the gradients at and beside Hf. In our tests it moved some heavy elements' by next to nothing, and Bi's in Bi₂Se₃ by over half.", "The remaining notes are on the crystal's structure and ground state.", "The gap in r²SCAN is typically 20 to 30% too narrow, by our tests."], "caution": "Some of these results are doubtful; see the notes after them.", "structure": {"cell": {"a": 7.212, "b": 5.627, "c": 9.031, "beta": 107.71}, "sites": [["Rb", "2e", 0.185, 0.25, 0.0438], ["Rb", "2e", 0.3066, 0.25, 0.4682], ["Hf", "2e", 0.7705, 0.25, 0.2388], ["Si", "2e", 0.5682, 0.25, 0.8256], ["Si", "2e", 0.9054, 0.25, 0.6664], ["O", "2e", 0.691, 0.25, 0.6977], ["O", "2e", 0.7224, 0.25, 0.9979], ["O", "2e", 0.8478, 0.25, 0.4787], ["O", "4f", 0.0172, 0.0112, 0.7453], ["O", "4f", 0.4376, 0.0111, 0.7861]], "relaxed_in": "r²SCAN", "starting_structure": "a guess, made by putting other elements into another crystal's structure, and relaxing or resizing it with learned potentials"}, "values": {"sites": {"Rb1": {"Vzz_1e21_V_per_m2": -2.29, "asymmetry": 0.37, "Vzz_axis": "along b", "isotope": "87Rb", "quadrupole_coupling_size_MHz": 7.41, "highest_NQR_line_MHz": 3.79}, "Rb2": {"Vzz_1e21_V_per_m2": -4.51, "asymmetry": 0.9, "Vzz_axis": "towards a neighbouring O", "isotope": "87Rb", "quadrupole_coupling_size_MHz": 14.6, "highest_NQR_line_MHz": 8.2}, "Hf": {"Vzz_1e21_V_per_m2": 7.81, "asymmetry": 0.13, "isotope": "177Hf", "quadrupole_coupling_size_MHz": 637, "highest_NQR_line_MHz": 136}, "Si1": {"Vzz_1e21_V_per_m2": 2.68, "asymmetry": 0.18}, "Si2": {"Vzz_1e21_V_per_m2": 2.7, "asymmetry": 0.08}, "O1": {"Vzz_1e21_V_per_m2": 8.17, "asymmetry": 0.12, "isotope": "17O", "quadrupole_coupling_size_MHz": 5.06, "highest_NQR_line_MHz": 1.51}, "O2": {"Vzz_1e21_V_per_m2": 5.49, "asymmetry": 0.16, "isotope": "17O", "quadrupole_coupling_size_MHz": 3.4, "highest_NQR_line_MHz": 1.01}, "O3": {"Vzz_1e21_V_per_m2": 5.51, "asymmetry": 0.02, "isotope": "17O", "quadrupole_coupling_size_MHz": 3.41, "highest_NQR_line_MHz": 1.02}, "O4": {"Vzz_1e21_V_per_m2": 5.49, "asymmetry": 0.14, "isotope": "17O", "quadrupole_coupling_size_MHz": 3.4, "highest_NQR_line_MHz": 1.01}, "O5": {"Vzz_1e21_V_per_m2": 5.4, "asymmetry": 0.04, "isotope": "17O", "quadrupole_coupling_size_MHz": 3.34, "highest_NQR_line_MHz": 1.0}}}, "ground_state": {"method": "r²SCAN", "program": "dft", "energy_above_hull_meV_per_atom": 0, "magnetic_order": "none"}, "notes_on_the_results": {"notes": ["Where the asymmetry is near 1, Vzz's sign and axis say little."]}, "run_times": {"this_property": ["r²SCAN single point with electric field gradients (24 atoms, 120 k-points): 14 s on 16 vCPUs (Intel Xeon)."]}}